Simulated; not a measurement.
{"formula": "Ba2CaUO6", "space_group": "C2/m", "property": "point defect", "of": {"defect": "U vacancy"}, "method": {"name": "DD-RSH-CAM supercell at one k-point, with the atoms held where r²SCAN left them after a search in PBEsol, and corrected for its size", "program": "VASP 6.6.1, with our DFT code for the band gap and the permittivities, and pydefect 0.10.1 for the correction"}, "notes": ["Charges from +4 to −6 were calculated, in a supercell of 60 atoms whose images lie 10.6 Å apart. There, at one mean-value k-point, away from Γ, VASP relaxed 98 defect structures with PBEsol, and then, with r²SCAN, the best at each charge that the defect held. A relaxation stops, often at its first step in the second functional, once it is predicted to gain under 4 meV more in the first or 8 meV in the second, and that gain is counted. One that runs out of steps may have up to 50 meV left. The size correction (after Kumagai and Oba) uses a static permittivity of 14.0 to 19.5 by axis.", "The remaining notes are on the crystal's structure and ground state.", "Where empty 5f levels set the gap, that in r²SCAN can be far narrower than a hybrid functional's, and we haven't tested it against measurement.", "With spin–orbit coupling a gap in r²SCAN is usually too narrow, so it needn't be nearer the real one than the gap without."], "caution": "Some of these results are doubtful; see the notes after them.", "values": {"stable_charges": null, "transition_levels": null}, "structure": {"cell": {"a": 10.617, "b": 6.117, "c": 6.193, "beta": 125.52}, "sites": [["Ba", "4i", 0.2502, 0, 0.7431], ["Ca", "2a", 0, 0, 0], ["U", "2d", 0, 0.5, 0.5], ["O", "4i", 0.2652, 0, 0.1902], ["O", "8j", 0.0413, 0.2621, 0.3063]], "relaxed_in": "r²SCAN", "starting_structure": "a calculated one from the Alexandria database"}, "ground_state": {"method": "r²SCAN", "program": "our DFT code", "energy_above_hull_meV_per_atom": 0, "magnetic_order": "none"}, "notes_on_the_results": {"notes": ["VASP then ran DD-RSH-CAM on twelve of the defect's structures and on the perfect cell, with the atoms held. Those are the states that were stable in r²SCAN or might become so, and the hybrid hasn't tested any other charge. The valence-band top is the perfect cell's highest level, moved by r²SCAN's step from its k-point to the true top, and the gap of 5.9 eV is DD-RSH-CAM's by our DFT code. These values leave out spin–orbit coupling, which narrows the ground state's gap by 0.29 eV. DD-RSH-CAM's share of exact exchange falls from 100% at short range to 25% at long range, which is the inverse of the crystal's electronic permittivity, and is half way between at 0.3 Å. Where a band edge is made of f levels, DD-RSH-CAM's gap can be far too wide. In our tests of CeO₂ and ThO₂, whose f shells are empty, it is 5.0 and 7.3 eV, where HSE06 gives 3.6 and 6.1.", "Its levels in DD-RSH-CAM aren't settled, since not every run finished soundly.", "Counting from the valence-band top, the study from r²SCAN's energies, in HSE06's gap of 4.1 eV, has (+4/+3) at 0.17 eV; (+3/+2) at 1.01 eV; (+2/0) at 2.01 eV; (0/−2) at 2.04 eV; (−2/−4) at 2.66 eV; (−4/−6) at 2.92 eV. That puts (+4/+3) 3.94 eV, (+3/+2) 3.10 eV, (+2/0) 2.10 eV, (0/−2) 2.08 eV, (−2/−4) 1.46 eV and (−4/−6) 1.19 eV below HSE06's conduction-band bottom.", "These further numbers aren't settled. By DD-RSH-CAM's own states, at +4, +2, +1, 0, −1, −2, −3, −4, −5 and −6, (+4/+2) lies 0.76 eV above the valence-band top, (+2/−1) lies 2.72 eV below the conduction-band bottom, (−1/−2) lies 2.64 eV below the conduction-band bottom, (−2/−3) lies 2.27 eV below the conduction-band bottom, (−3/−4) lies 2.11 eV below the conduction-band bottom, (−4/−5) lies 2.03 eV below the conduction-band bottom and (−5/−6) lies 1.70 eV below the conduction-band bottom.", "Another form of this crystal is 1 meV per atom lower, so this one may be unstable to a distortion that this supercell can't hold."], "on_the_method": {"known_error": "This sort of defect wasn't checked systematically, but donors' levels deeper than 0.1 eV were 0.4 eV from measured ones on average, and anion vacancies' 0.2 eV."}}, "run_times": {"this_property": ["Our DFT code, r²SCAN DFPT permittivity and Born charges with their ground state (10 atoms, 108 k-points, 288-point k-mesh for the field's response in a reduced basis, 768-point k-mesh for the sum of the electric susceptibility): 3.3 min on 16 vCPUs (Intel Xeon).", "Our DFT code, RPA@r²SCAN dielectric matrix at one q-point with its ground state (10 atoms, 4 k-points, 683 empty bands, 150 eV screening cutoff): 16 s on 16 vCPUs (Intel Xeon).", "Our DFT code, DD-RSH-CAM single point (10 atoms, 60 k-points): 56 s on 16 vCPUs (Intel Xeon).", "Our DFT code, DD-RSH-CAM's screened stand-in single point with band energies (10 atoms, 60 k-points, bands at 7 k-points): 91 s on 16 vCPUs (Intel Xeon).", "Our DFT code, r²SCAN single point (10 atoms, 60 k-points): 7 s on 4 vCPUs (Intel Xeon).", "Our DFT code, HSE06 single point with band energies (10 atoms, 60 k-points, bands at 7 k-points): 62 s on 16 vCPUs (Intel Xeon).", "Our DFT code, r²SCAN single point with band energies (10 atoms, 5×5×5 k-mesh, bands at 4 k-points): 13 s on 4 vCPUs (Intel Xeon).", "Our DFT code, r²SCAN DFPT Γ-point phonons, permittivity and Born charges with their ground state (10 atoms, 108 k-points, 288-point k-mesh for the field's response in a reduced basis, 768-point k-mesh for the sum of the electric susceptibility): 11 min on 16 vCPUs (Intel Xeon).", "pydefect, finite-size charge corrections, 118 runs: 1 to 3 s each on 4 vCPUs, summing to 4.5 min.", "Its runs, timed or not, include those on the perfect crystal, and the semilocal search for the defect's structures."]}}